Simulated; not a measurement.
{"formula": "Na4CdP2", "space_group": "R-3m", "property": "relaxed structure and formation energy", "method": {"name": "r²SCAN+rVV10", "program": "our DFT code", "known_error": "On compounds with a large volume per atom in our tests, it missed measured formation enthalpies by 0.06 eV per atom and volumes by 1.7% on average. Its competing phases and elements may have used any of our builds. Put on one zero, their energies agreed within 0.13 meV per atom in nine of ten, but about one magnetic run in fifty ended in another state."}, "notes": ["A learned potential took the relaxation's first steps, and DFT finished it. No distortion of lower symmetry was looked for, except any that an order of spins or orbitals brings, so the crystal may be unstable against one.", "The hull is built from a list of measured and predicted phases of these elements, in the same method. Most of those were relaxed by a learned potential and then loosely by DFT, which in a few left the potential's cell as it was.", "A label such as Na1 counts that element's sites, in the structure's order.", "The formation energy is relative to bcc Na, hcp Cd and black P (measured enthalpies usually start from red P or else from white P, which lies higher).", "Our list of phases has no other structure of this formula, so none was compared.", "The gap in r²SCAN+rVV10 is typically 20 to 30% too narrow, by our tests."], "values": {"formation_energy_eV_per_atom": -0.437, "energy_above_hull_meV_per_atom": 19, "cohesive_energy_eV_per_atom": 2.29, "band_gap_eV": 1.15, "gap_is_direct": false, "least_direct_gap_eV": 1.29, "density_g_per_cm3": 2.44, "volume_Å3_per_atom": 25.94, "magnetic_order": "none", "dimensions_of_bonding": 3, "is_polar": false, "nearest_neighbours_Å": {"Cd–P": 2.39, "Na–P": 2.87}, "neighbours": {"Na1": "4 P (1 at 2.87 and 3 at 2.99 Å) [NaP₄ tetrahedron, angles 106 to 112°]", "Na2": "3 P at 2.92 Å [NaP₃, with angles of 117°]", "Cd": "2 P at 2.39 Å (180° apart)", "P": "1 Cd at 2.39 Å and 7 Na (1 at 2.87, 3 at 2.92 and 3 at 2.99 Å) [PCdNa₇ cube]"}, "shortest_distances_of_other_pairs_Å": {"Na–Na": 3.19, "Na–Cd": 3.41}, "lowest_mixture_of_other_formulas": [{"formula": "Na3P", "space_group": "P6_3/mmc", "share_of_atoms": 0.571, "formation_energy_eV_per_atom": -0.464, "structure_is_from": "the Materials Project"}, {"formula": "NaCdP", "space_group": "Pnma", "share_of_atoms": 0.429, "formation_energy_eV_per_atom": -0.446, "structure_is_by_analogy": true}], "energy_above_that_mixture_meV_per_atom": 19}, "structure": {"cell": {"a": 4.968, "c": 25.486}, "sites": [["Na", "6c", 0, 0, 0.2065], ["Na", "6c", 0, 0, 0.4057], ["Cd", "3a", 0, 0, 0], ["P", "6c", 0, 0, 0.0938]], "relaxed_in": "r²SCAN+rVV10", "before_relaxation": {"source": "a calculated one from the Materials Project", "space_group": "R-3m", "cell": {"a": 4.987, "c": 25.516}, "sites": [["Na", "6c", 0, 0, 0.2069], ["Na", "6c", 0, 0, 0.4069], ["Cd", "3a", 0, 0, 0], ["P", "6c", 0, 0, 0.094]]}}, "repeats": [{"of": "relaxation and ground state", "report": ["VASP relaxed Na₄CdP₂ again in r²SCAN+rVV10, from our DFT code's structure but with its own starting spins, with VASP's own PAW files and energies of the elements. Our DFT code's values are in brackets.", "It has space group R-3m, with a = 4.958 Å (4.968 Å), c = 25.428 Å (25.486 Å), and no atom shifted by more than 0.004 Å within the cell.", "Formation energy: −0.446 eV per atom (−0.437).", "Volume: 25.78 Å³ per atom (25.94).", "Gap: 1.17 eV (1.15)."], "run_times": {"this_calculation": ["The learned potential PET-OMat, finite-difference Hessian to precondition DFT's relaxation (7 atoms): 7 s on 4 vCPUs (AMD EPYC)."]}}], "notes_on_the_results": {"notes": ["Through its 4 P, Na1 shares edges with 6 Na, and corners with 12 Na (Na–P–Na 101 to 174°). Through its 3 P, Na2 shares edges with 3 Na, and corners with 12 Na (Na–P–Na 101 to 174°). That count leaves out Cd.", "The relaxed crystal is itself among the listed phases, one from the Materials Project, and the Materials Project or the COD lists a sample in its space group.", "No moments survive from a start with parallel spins.", "The band gap is indirect, from the zone-boundary point k = (0, 0, 1.5) to Γ. The least direct gap lies at Γ. Here k is in the reciprocal axes of the conventional cell."]}, "run_times": {"relaxation_and_ground_state": ["Our DFT code, r²SCAN+rVV10 single point, 2 runs (7 atoms): 6 s (256 k-points) and 7 s (50 k-points, spin-polarised) on 4 vCPUs (AMD EPYC).", "Our DFT code, r²SCAN+rVV10 relaxation (7 atoms, 50 k-points, 5 steps): 11 s on 4 vCPUs (AMD EPYC).", "Our DFT code, r²SCAN+rVV10 single point with band energies, 2 runs (7 atoms, 50 k-points): 6 s (bands at 13 k-points) and 10 s (bands at 56 k-points) on 4 vCPUs (AMD EPYC).", "Together these used 2.7 vCPU-minutes."]}}